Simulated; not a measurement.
{"formula": "ZnInCl3", "space_group": "P1", "property": "spin–orbit splittings at the band edges", "method": {"name": "r²SCAN with spin–orbit coupling", "program": "dft", "known_error": "In our tests on 11 semiconductors with no atom heavier than tellurium, r²SCAN's split-off energies were typically 5% under the measured ones (in Carrier and Wei, arXiv:cond-mat/0403409), while its gaps are usually too narrow, and its spin splittings have had only one test against measurement (Sakano et al., arXiv:1205.3005)."}, "notes": ["The bands, and so the gap, were made self-consistent with spin–orbit coupling, with no atom moved.", "Coordinates of k are in the reciprocal axes of the conventional cell.", "The remaining notes are on the crystal's structure and ground state.", "The gap of a halide in r²SCAN+rVV10 is typically 25 to 35% too narrow, by our tests."], "caution": "The crystal's structure or ground state is in some doubt; see the notes after the results.", "values": {"r²SCAN_gap_without_the_coupling_eV": 3.45, "r²SCAN_gap_with_the_coupling_eV": 3.4, "valence_top_at": "near k = (−0.48, 0.02, 0.5)", "conduction_bottom_at": "near k = (−0.35, 0.02, 0.48)", "valence_spin_splitting_meV": 1, "valence_spin_splitting_coefficient_α_eV_Å": "under 0.05", "conduction_spin_splitting_meV": 64}, "structure": {"cell": {"a": 6.306, "b": 5.942, "c": 7.115, "alpha": 82.07, "beta": 90.02, "gamma": 87.5}, "sites": [["Zn", "1a", 0, 0, 0], ["Zn", "1a", 0.4996, 0.0463, 0.6944], ["In", "1a", 0.0511, 0.6495, 0.5584], ["In", "1a", 0.5576, 0.5227, 0.1553], ["Cl", "1a", 0.0331, 0.6228, -0.0067], ["Cl", "1a", 0.3067, 0.2214, 0.4524], ["Cl", "1a", 0.3424, 0.1215, 0.9746], ["Cl", "1a", 0.5215, 0.6707, 0.6867], ["Cl", "1a", 0.8391, 0.1666, 0.7198], ["Cl", "1a", 0.8139, 0.087, 0.2444]], "relaxed_in": "r²SCAN+rVV10", "starting_structure": "a calculated one from the Open Quantum Materials Database"}, "ground_state": {"method": "r²SCAN+rVV10", "program": "dft", "energy_above_hull_meV_per_atom": 11, "magnetic_order": "none"}, "notes_on_the_results": {"notes": ["Without the coupling, neither edge is a threefold level that lies clear of the other bands, so no split-off energy is given.", "Spins at the valence edge: the band's two branches lie 1.3 meV apart. The edge lies 0.030 Å⁻¹ from the zone-boundary point k = (0.5, 0, −0.5), where time reversal makes them meet, and under 1 meV higher than the band there. Near that point they have no splitting that is linear in k, or one with a coefficient under 0.05 eV Å. The fit gives about 0.037, which is too small to be resolved here.", "Spins at the conduction edge: the band's two branches lie 64 meV apart. The edge lies 0.148 Å⁻¹ from the zone-boundary point k = (0.5, 0, −0.5), where time reversal makes them meet, and 155 meV lower than the band there. That is more than the splitting, so the edge has been moved by something else, and no linear coefficient describes it. Close to that point the band's branches part by 2αk, with α of 1.53 eV Å along [1 0 0] and next to nothing across it, which doesn't count as the edge's.", "The remaining notes are on the crystal's structure and ground state.", "The crystal's relaxation moved far from the starting structure."]}, "run_times": {"this_property": ["r²SCAN single point (10 atoms, 40 k-points): 15 s on 4 vCPUs (Intel Xeon).", "r²SCAN single point (10 atoms, 160 k-points): 7 s on 16 vCPUs (AMD EPYC).", "r²SCAN single point with band energies (10 atoms, 40 k-points, bands at 155 k-points): 26 s on 16 vCPUs (Intel Xeon).", "r²SCAN single point with band energies, 3 runs (10 atoms, 40 k-points): from 19 s (bands at 15 k-points) to 37 s (bands at 59 k-points) on 4 vCPUs (Intel Xeon), summing to 75 s.", "r²SCAN+SOC single point with band energies (10 atoms, 40 k-points, with a search for the band edges over many further k-points): 54 s on 16 vCPUs (Intel Xeon).", "Together these used 29 vCPU-minutes."]}}